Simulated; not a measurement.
{"formula": "Sr2ZnNbO6", "space_group": "C2/m", "property": "electric field gradients and quadrupole couplings", "method": {"name": "r²SCAN", "program": "dft", "known_error": "In our tests on 74 crystals, none a known magnet or with a U, 83 quadrupole couplings lay typically 10% from the measured ones, but small ones can be far off, and in four salts with nearly degenerate d orbitals Fe's Mössbauer splittings were mostly 1.6 to 3 times too large."}, "notes": ["The gradients are for atoms at rest. Vzz is the tensor's principal value of largest size. A coupling is the size of eQVzz/h, for the isotope's tabulated quadrupole moment Q (Stone, IAEA, INDC(NDS)-0833, 2021). A site's number counts its element's sites in the structure's order.", "The gradients are those of the magnetic state, whose order, uneven filling of the orbitals or slight distortion can give a site a gradient or an asymmetry that the structure's symmetry forbids. Where it makes a site's atoms differ, the largest is given. An NQR line leaves out the hyperfine field of that order, which would split it.", "The remaining notes are on the crystal's structure and ground state.", "Without a U, r²SCAN can turn an insulating oxide or halide with moments into a metal.", "r²SCAN can give a metal moments that are too large, or that the real one lacks, and can choose the wrong order."], "caution": "Some of these results are doubtful; see the notes after them.", "values": {"sites": {"Sr": {"Vzz_1e21_V_per_m2": -2.11, "asymmetry": 0.5, "isotope": "87Sr", "quadrupole_coupling_size_MHz": 15.6, "highest_NQR_line_MHz": 2.54}, "Zn": {"Vzz_1e21_V_per_m2": -0.26, "asymmetry": 0.15, "isotope": "67Zn", "quadrupole_coupling_size_MHz": 0.767, "highest_NQR_line_MHz": 0.229}, "Nb": {"Vzz_1e21_V_per_m2": 0.82, "asymmetry": 0.52, "Vzz_axis": "along b", "isotope": "93Nb", "quadrupole_coupling_size_MHz": 6.32, "highest_NQR_line_MHz": 1.03}, "O1": {"Vzz_1e21_V_per_m2": 5.37, "asymmetry": 0.11, "isotope": "17O", "quadrupole_coupling_size_MHz": 3.32, "highest_NQR_line_MHz": 0.995}, "O2": {"Vzz_1e21_V_per_m2": 5.31, "asymmetry": 0.02, "isotope": "17O", "quadrupole_coupling_size_MHz": 3.29, "highest_NQR_line_MHz": 0.986}}}, "structure": {"cell": {"a": 9.73, "b": 5.605, "c": 5.65, "beta": 125.48}, "sites": [["Sr", "4i", 0.2507, 0, 0.7532], ["Zn", "2a", 0, 0, 0], ["Nb", "2d", 0, 0.5, 0.5], ["O", "4i", 0.2536, 0, 0.3037], ["O", "8j", 0.0261, 0.2529, 0.7721]], "relaxed_in": "r²SCAN", "starting_structure": "a calculated one from the Open Quantum Materials Database"}, "ground_state": {"method": "r²SCAN", "program": "dft", "energy_above_hull_meV_per_atom": 69, "magnetic_order": "ferromagnetic", "kind_of_order_is_decided_in_this_method": false}, "notes_on_the_results": {"notes": ["By Löwdin's projections, Nb's d orbitals hold 3.14 electrons, and dxy + dx²−y² − (dxz + dyz)/2 − dz² is 0.00, with z along the axis of Vzz. These counts move charge from anions to cations, so they compare only between sites with like neighbours, and to about 0.03 electron. A positive imbalance makes Vzz more positive, but uneven p orbitals, which aren't counted, often outweigh it.", "At Sr, Zn, O1 and O2, a coarser mesh of k-points may change the gradient by up to a quarter, or by 0.04 × 10²¹ V/m² where it is small."]}, "run_times": {"this_property": ["r²SCAN single point with electric field gradients, 2 runs (10 atoms, spin-polarised): 58 s (1,584 k-points) and 2.0 min (15×15×15 k-mesh) on 16 vCPUs (AMD EPYC).", "r²SCAN single point (10 atoms, 700 k-points, spin-polarised): 33 s on 16 vCPUs (AMD EPYC).", "Together these used 57 vCPU-minutes."]}}